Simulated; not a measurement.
{"series": "Capture at the levels of W_i in α-Al₂O₃", "what_changes": "the charge", "about": "These values are gathered from the members' own records, and the series may have further members that aren't given here. A pair of members is compared in the methods that have both. The methods disagree on it if two put it in opposite orders, each by more than any stated margin, and it's otherwise too close to tell if one is within that margin. Signs are counted likewise. A percentage is null where the mean size is within the margin. Agreement between methods doesn't show that they're right.", "quantities": [{"quantity": "the level above the valence band, in eV", "methods_and_checks": ["DFT, in supercells of 120 to 224 sites, with the screened hybrid HSE06, r²SCAN with 1/ε∞ of exact exchange (DD-r²SCAN), the middle-range hybrid HISS and plain r²SCAN. Each has its own band edges and its own curves, along the line between the two charges' minima. A small v is a vacancy. HSE06's levels passed their lab check, missing 55 measured ones, mostly in Si, Ge and GaN, by 0.13 eV on average (10% of the gap), while HISS's and r²SCAN's failed it. HSE06's differences within a host missed by 0.14 eV, nearly their own mean size, its only three in oxides were about 0.4 eV too shallow, and no gate oxide or silicon nitride was checked."], "members": [{"member": "(+2/+1)", "HSE06": 5.45, "DD-r²SCAN": 6.68, "HISS": 6.24, "r²SCAN": 4.71}, {"member": "(+1/0)", "HSE06": 6.22, "DD-r²SCAN": 7.47, "HISS": 7.06, "r²SCAN": 5.45}, {"member": "(0/-1)", "note": "-1 is never the stable charge. Its own record has further notes.", "HSE06": 7.38, "DD-r²SCAN": 8.52, "HISS": 8.14, "r²SCAN": 6.55}, {"member": "(-1/-2)", "note": "-1 is never the stable charge.", "HSE06": 6.85, "DD-r²SCAN": 8.08, "HISS": 7.66, "r²SCAN": 6.12}], "agreement": {"margin": 0.03, "all methods": {"on_each_member's_sign": {"agree": 4, "disagree": 0}, "on_each_pair's_order": {"agree": 6, "disagree": 0}}, "DD-r²SCAN against HSE06": {"on_each_member's_sign": {"agree": 4, "disagree": 0}, "on_each_pair's_order": {"agree": 6, "disagree": 0}, "mean_difference": 1.21, "mean_absolute_difference_as_percent_of_the_mean_size": 18.7, "mean_absolute_difference_in_changes_between_members_as_percent_of_their_mean_size": 5.1}, "HISS against HSE06": {"on_each_member's_sign": {"agree": 4, "disagree": 0}, "on_each_pair's_order": {"agree": 6, "disagree": 0}, "mean_difference": 0.8, "mean_absolute_difference_as_percent_of_the_mean_size": 12.4, "mean_absolute_difference_in_changes_between_members_as_percent_of_their_mean_size": 4.0}, "r²SCAN against HSE06": {"on_each_member's_sign": {"agree": 4, "disagree": 0}, "on_each_pair's_order": {"agree": 6, "disagree": 0}, "mean_difference": -0.767, "mean_absolute_difference_as_percent_of_the_mean_size": 11.9, "mean_absolute_difference_in_changes_between_members_as_percent_of_their_mean_size": 5.1}}}, {"quantity": "the mean of the two charges' relaxation energies, in eV", "methods_and_checks": ["DFT, in supercells of 120 to 224 sites, with the screened hybrid HSE06, r²SCAN with 1/ε∞ of exact exchange (DD-r²SCAN), the middle-range hybrid HISS and plain r²SCAN. Each has its own band edges and its own curves, along the line between the two charges' minima. A small v is a vacancy. These missed their lab check: 20 in HSE06, mostly in GaN, were too large by 0.17 eV on average (53% of their mean), as an offset and not a factor, though changes within a host were good to 28%."], "members": [{"member": "(+2/+1)", "HSE06": 1.1, "DD-r²SCAN": 1.16, "HISS": 1.15, "r²SCAN": 1.09}, {"member": "(+1/0)", "HSE06": 1.09, "DD-r²SCAN": 1.14, "HISS": 1.14, "r²SCAN": 1.08}, {"member": "(0/-1)", "note": "-1 is never the stable charge. Its own record has further notes. HSE06's, DD-r²SCAN's, HISS's and r²SCAN's rest on an extended curve."}, {"member": "(-1/-2)", "note": "-1 is never the stable charge.", "HSE06": 1.08, "DD-r²SCAN": 1.12, "HISS": 1.12, "r²SCAN": 1.07}]}, {"quantity": "the classical barrier to capturing an electron, in eV, where the level is in the gap and the curves give one under 2.5", "methods_and_checks": ["DFT, in supercells of 120 to 224 sites, with the screened hybrid HSE06, r²SCAN with 1/ε∞ of exact exchange (DD-r²SCAN), the middle-range hybrid HISS and plain r²SCAN. Each has its own band edges and its own curves, along the line between the two charges' minima. A small v is a vacancy. These missed their lab check: half of 16 in HSE06 were 0.12 to 2.3 eV where the measured activation energy is under 0.09, so a high one doesn't show that the real capture is slow."], "members": [{"member": "(+2/+1)", "note": "HSE06's, DD-r²SCAN's, HISS's and r²SCAN's rest on an extended curve."}, {"member": "(+1/0)"}, {"member": "(0/-1)", "note": "-1 is never the stable charge. Its own record has further notes. HSE06's, DD-r²SCAN's, HISS's and r²SCAN's rest on an extended curve."}, {"member": "(-1/-2)", "note": "-1 is never the stable charge.", "HSE06": 0.01, "r²SCAN": 0.0}]}]}